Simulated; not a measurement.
{"material": "Ag(111) on KCl(110) (rock salt structure)", "family": "metal films on oxides and halides", "design": {"metal": "Ag(111)", "substrate": "KCl(110)"}, "interface": "Ag(111) on KCl(110) (rock salt structure)", "metal_structure": "fcc", "model": "A clean film on a clean face, at 0 K. It is strained to a common cell with at least six of its atoms to a layer, and never to a smaller one or a multiple of that, even where the two lattices match, so it usually meets the face at many different sites. The work of adhesion is the work to part them, or twice the metal's surface energy if that is less. The contact angle follows from it by the Young–Dupré equation.", "method": "r²SCAN+rVV10 with PAW at 450 eV, in the DFT code. The learned potential PET-MAD searched for the face's reconstruction and the film's placing, and DFT relaxed the lowest that it found, with the ceramic's lower half held and the film's outer layers rigid. There is no dipole correction. Each material's crystal and surface energy, and an insulator's band edges, were calculated once beforehand, and aren't among this design's timed runs.", "check_against_measurements": {"summary": "The work of adhesion was compared with published wetting, mostly read at second hand (Harding 1970, Ogino 1973, Li 1992, Gladkikh 2015, and others). Nearly all is of liquid drops, whose works were divided by 0.78, the median ratio of the liquids' measured tensions to the calculated surface energies. On 46 pairs, changes were 0.73 J/m² off, against 0.84 for predicting none, but changes of substrate alone were no better than predicting none, and Fe, Co and Ni on silica came out about 1 J/m² too low. So the least change is supported only for a change of metal. A single contact angle, fitted to all pairs, does better, at 0.60. Pairs that reacted in the laboratory were left out, though some are allowed here, such as Ti on MgO. The angle was not scored, and the height and the barrier are unchecked. Three pairs that were found later, on Y₂O₃ and BaTiO₃, were missed by 0.4 to 0.6 J/m², and leave those figures nearly as they are. Only 16 of the listed crystals were compared, so the rest are unchecked, as are films of Sb, Bi and compounds.", "properties": {"work of adhesion": {"bar": "missed, with an error in a change of 0.73 J/m² where at most 0.45 was allowed, and 73% of signs right where 80% were needed", "least_change_taken_as_resolved": "0.8 J/m²"}}, "failed": {"a work of adhesion's change between two substrates": "an error in a change of 0.68 J/m², against a bar of 0.45 and 0.60 for predicting no change"}}, "work_of_adhesion_J_per_m2": 0.39, "work_to_part_J_per_m2": 0.39, "work_to_part_before_sides_relax_J_per_m2": 0.42, "work_to_part_by_PET_MAD_J_per_m2": 0.2, "given_back_as_sides_relax_J_per_m2": {"film": 0.01, "ceramic": 0.01}, "contact_angle_degrees": 133, "metal_surface_energy_J_per_m2": 1.24, "ceramic_surface_energy_mean_of_both_faces_J_per_m2": 0.36, "first_layer_above_highest_ceramic_atom_angstrom": 2.9, "first_layer_to_nearest_ceramic_atom": {"Ag–K": {"least_angstrom": 3.21, "mean_angstrom": 3.78, "film_atoms": 15, "film_atoms_near_the_least": 5, "near_means_within_angstrom": 0.35}, "Ag–Cl": {"least_angstrom": 2.86, "mean_angstrom": 3.64, "film_atoms": 15, "film_atoms_near_the_least": 4, "near_means_within_angstrom": 0.35}}, "in_the_top_angstrom_of_a_cell_of_the_bare_face": "1 Cl and 1 K", "area_angstrom2": 110.0, "film_principal_strains": [0.02, -0.0006], "angle_as_laid_between_film_shortest_in_plane_bond_and_face_shortest_repeat_degrees": 25.2, "k_mesh": [4, 2, 1], "electron_barrier_with_HSE06_edges_eV": 2.83, "ceramic_HSE06_gap_on_its_mesh_eV": 6.6, "barrier_range_over_the_middle_atoms_eV": 0.37, "barrier_definition": "The bulk's HSE06 conduction edge, lined up on the electrostatic potential at the slab's middle atoms, less the slab's r²SCAN+rVV10 Fermi level. The range is the span of those atoms' line-ups. That span is between single sites of a thin, relaxed slab, and isn't the mean's error. In 173 test designs the innermost atoms alone moved the mean by at most about 0.25 eV.", "bulk_HSE06_and_r2SCAN_edges_seconds_on_16_CPUs": 6, "structure_relaxed_by_PET_MAD": {"cell_angstrom": [[4.409, 6.235, 0.0], [-13.227, 6.235, 0.0], [0.0, 0.0, 27.693]], "elements": ["K", "K", "K", "K", "Cl", "Cl", "Cl", "Cl", "K", "K", "K", "K", "Cl", "Cl", "Cl", "Cl", "K", "K", "K", "K", "Cl", "Cl", "Cl", "Cl", "K", "K", "K", "K", "Cl", "Cl", "Cl", "Cl", "Ag", "Ag", "Ag", "Ag", "Ag", "Ag", "Ag", "Ag", "Ag", "Ag", "Ag", "Ag", "Ag", "Ag", "Ag", "Ag", "Ag", "Ag", "Ag", "Ag", "Ag", "Ag", "Ag", "Ag", "Ag", "Ag", "Ag", "Ag", "Ag", "Ag", "Ag", "Ag", "Ag", "Ag", "Ag", "Ag", "Ag", "Ag", "Ag", "Ag", "Ag", "Ag", "Ag", "Ag", "Ag", "Ag", "Ag", "Ag", "Ag", "Ag", "Ag", "Ag", "Ag", "Ag", "Ag", "Ag", "Ag", "Ag", "Ag", "Ag"], "positions_angstrom": [[-6.615, 9.35, 5.544], [-2.206, 9.35, 5.544], [-11.024, 9.35, 5.544], [-2.206, 3.114, 5.544], [-6.611, 6.231, 5.5], [-2.202, 6.231, 5.5], [-11.02, 6.231, 5.5], [2.207, 6.231, 5.5], [-8.818, 6.235, 7.645], [-4.409, 6.235, 7.645], [0.0, 0.0, 7.645], [0.0, 6.235, 7.645], [-8.818, 9.353, 7.645], [-4.409, 9.353, 7.645], [-0.0, 3.118, 7.645], [-4.409, 3.118, 7.645], [-6.614, 9.36, 9.937], [-6.594, 3.13, 9.943], [2.181, 3.118, 9.939], [-2.209, 3.122, 9.943], [-6.61, 6.245, 9.908], [-2.2, 6.245, 9.908], [-11.029, 6.238, 9.905], [2.194, 6.237, 9.907], [-8.821, 6.246, 11.999], [-4.401, 6.251, 12.005], [-13.234, 6.231, 12.002], [-0.001, 6.237, 12.013], [-8.846, 9.352, 12.145], [-4.391, 9.378, 12.152], [-0.036, 3.106, 12.191], [-4.389, 3.139, 12.208], [-17.704, 18.828, 15.237], [-17.992, 21.742, 14.978], [-15.077, 17.601, 15.129], [-15.355, 20.469, 15.121], [-20.058, 17.188, 15.121], [-12.43, 16.325, 15.02], [-12.697, 19.234, 15.213], [-17.423, 15.912, 14.982], [-9.756, 15.09, 15.005], [-10.086, 18.011, 15.159], [-14.772, 14.656, 15.086], [-7.108, 13.824, 15.126], [-7.416, 16.762, 15.098], [-12.099, 13.412, 15.166], [-9.485, 12.186, 15.211], [-18.38, 17.246, 17.485], [-18.683, 20.214, 17.492], [-15.76, 16.022, 17.438], [-16.016, 18.941, 17.522], [-16.35, 21.85, 17.446], [-13.106, 14.795, 17.469], [-13.382, 17.666, 17.488], [-13.689, 20.622, 17.482], [-10.445, 13.557, 17.504], [-10.753, 16.425, 17.436], [-11.025, 19.362, 17.518], [-7.789, 12.29, 17.512], [-8.118, 15.203, 17.455], [-8.385, 18.098, 17.5], [-5.745, 16.836, 17.469], [-19.06, 15.73, 19.84], [-19.354, 18.64, 19.84], [-16.414, 14.483, 19.84], [-16.708, 17.393, 19.84], [-17.002, 20.303, 19.84], [-13.769, 13.236, 19.84], [-14.063, 16.146, 19.84], [-14.357, 19.056, 19.84], [-11.124, 11.989, 19.84], [-11.418, 14.899, 19.84], [-11.712, 17.809, 19.84], [-8.478, 10.742, 19.84], [-8.772, 13.652, 19.84], [-9.066, 16.562, 19.84], [-6.421, 15.315, 19.84], [-17.688, 18.779, 22.193], [-17.982, 21.688, 22.193], [-15.043, 17.532, 22.193], [-15.337, 20.441, 22.193], [-20.04, 17.116, 22.193], [-12.398, 16.285, 22.193], [-12.691, 19.194, 22.193], [-17.394, 15.869, 22.193], [-9.752, 15.038, 22.193], [-10.046, 17.947, 22.193], [-14.749, 14.622, 22.193], [-7.107, 13.791, 22.193], [-7.401, 16.7, 22.193], [-12.104, 13.375, 22.193], [-9.458, 12.128, 22.193]]}, "structure_relaxed_by_DFT": {"cell_angstrom": [[4.409, 6.235, 0.0], [-13.227, 6.235, 0.0], [0.0, 0.0, 27.693]], "elements": ["K", "K", "K", "K", "Cl", "Cl", "Cl", "Cl", "K", "K", "K", "K", "Cl", "Cl", "Cl", "Cl", "K", "K", "K", "K", "Cl", "Cl", "Cl", "Cl", "K", "K", "K", "K", "Cl", "Cl", "Cl", "Cl", "Ag", "Ag", "Ag", "Ag", "Ag", "Ag", "Ag", "Ag", "Ag", "Ag", "Ag", "Ag", "Ag", "Ag", "Ag", "Ag", "Ag", "Ag", "Ag", "Ag", "Ag", "Ag", "Ag", "Ag", "Ag", "Ag", "Ag", "Ag", "Ag", "Ag", "Ag", "Ag", "Ag", "Ag", "Ag", "Ag", "Ag", "Ag", "Ag", "Ag", "Ag", "Ag", "Ag", "Ag", "Ag", "Ag", "Ag", "Ag", "Ag", "Ag", "Ag", "Ag", "Ag", "Ag", "Ag", "Ag", "Ag", "Ag", "Ag", "Ag"], "positions_angstrom": [[-6.615, 9.35, 5.544], [-2.206, 9.35, 5.544], [-11.024, 9.35, 5.544], [-2.206, 3.114, 5.544], [-6.611, 6.231, 5.5], [-2.202, 6.231, 5.5], [-11.02, 6.231, 5.5], [2.207, 6.231, 5.5], [-8.818, 6.235, 7.645], [-4.409, 6.235, 7.645], [0.0, 0.0, 7.645], [0.0, 6.235, 7.645], [-8.818, 9.353, 7.645], [-4.409, 9.353, 7.645], [0.0, 3.118, 7.645], [-4.409, 3.118, 7.645], [-6.617, 9.361, 9.965], [-6.6, 3.126, 9.974], [2.183, 3.124, 9.972], [-2.21, 3.124, 9.978], [-6.611, 6.244, 9.914], [-2.201, 6.244, 9.924], [-11.026, 6.242, 9.913], [2.2, 6.24, 9.923], [-8.819, 6.248, 12.017], [-4.416, 6.253, 12.028], [-13.221, 6.24, 12.028], [-0.0, 6.246, 12.043], [-8.842, 9.358, 12.176], [-4.402, 9.38, 12.179], [-0.03, 3.116, 12.22], [-4.397, 3.145, 12.224], [-17.704, 18.839, 15.224], [-18.0, 21.751, 15.013], [-15.072, 17.613, 15.145], [-15.357, 20.481, 15.128], [-20.06, 17.198, 15.136], [-12.431, 16.342, 15.055], [-12.697, 19.247, 15.208], [-17.424, 15.924, 15.016], [-9.765, 15.099, 15.04], [-10.079, 18.023, 15.174], [-14.771, 14.668, 15.104], [-7.116, 13.833, 15.141], [-7.421, 16.775, 15.116], [-12.105, 13.423, 15.173], [-9.485, 12.196, 15.209], [-18.38, 17.254, 17.456], [-18.681, 20.22, 17.46], [-15.757, 16.03, 17.419], [-16.024, 18.949, 17.489], [-16.345, 21.857, 17.424], [-13.104, 14.802, 17.445], [-13.384, 17.674, 17.463], [-13.688, 20.629, 17.453], [-10.444, 13.567, 17.472], [-10.752, 16.433, 17.423], [-11.03, 19.373, 17.487], [-7.795, 12.294, 17.482], [-8.111, 15.211, 17.433], [-8.387, 18.104, 17.474], [-5.744, 16.842, 17.445], [-19.059, 15.716, 19.777], [-19.353, 18.625, 19.777], [-16.413, 14.469, 19.777], [-16.707, 17.378, 19.777], [-17.001, 20.288, 19.777], [-13.768, 13.222, 19.777], [-14.062, 16.131, 19.777], [-14.356, 19.041, 19.777], [-11.123, 11.975, 19.777], [-11.416, 14.884, 19.777], [-11.71, 17.794, 19.777], [-8.477, 10.728, 19.777], [-8.771, 13.637, 19.777], [-9.065, 16.547, 19.777], [-6.42, 15.3, 19.777], [-17.687, 18.764, 22.13], [-17.981, 21.674, 22.13], [-15.042, 17.517, 22.13], [-15.336, 20.427, 22.13], [-20.038, 17.101, 22.13], [-12.396, 16.27, 22.13], [-12.69, 19.18, 22.13], [-17.393, 15.854, 22.13], [-9.751, 15.023, 22.13], [-10.045, 17.933, 22.13], [-14.748, 14.607, 22.13], [-7.106, 13.776, 22.13], [-7.4, 16.686, 22.13], [-12.102, 13.36, 22.13], [-9.457, 12.113, 22.13]]}, "run_times": ["search of a film's placings with PET-MAD (92 atoms): 27 s on 16 vCPUs (Intel Xeon).", "r²SCAN+rVV10 relaxation of a slab, 5 runs (32 to 92 atoms): 40 to 198 s each on 16 vCPUs (AMD EPYC, Intel Xeon).", "r²SCAN+rVV10 levels of a slab (92 atoms): 102 s on 16 vCPUs (Intel Xeon)."]}